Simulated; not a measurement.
{"material": "amorphous Nb₀.₇Zr₀.₃O₂.₀₁N₀.₂₂ on GaN", "family": "amorphous insulators on GaN and silicon carbide", "design": {"channel": "GaN", "host": "Nb", "guest": "Zr", "share": 0.3, "nitrogen": 0.1}, "what": "one periodic stack of amorphous Nb₀.₇Zr₀.₃O₂.₀₁N₀.₂₂ and GaN(0001), with two interfaces", "formula": "Ga120Nb23Zr10H18N129O73", "method": "Quenched from the melt with the learned potential PET-MAD, and partly relaxed in r²SCAN with the channel's inner planes held. The barriers use this stack's line-up, HSE06 edges for the channel, and dielectric-dependent PBE0 edges for the vibrating glass. The channel is two mirrored halves, whose backs are capped with hydrogen and face each other across a gap.", "check_against_measurements": {"summary": "Barriers for holes were compared with 18 photoemission values from three groups, mostly of simple oxides on GaN. A change of insulator within one group's values was 0.63 eV off, against 1.03 eV for predicting no change, but among the metal oxides alone it was hardly better than predicting no change. Barriers for electrons failed the same check (1.6 eV off, no better than no change), and oxynitrides, the interface's own dipole and the other properties are unchecked.", "properties": {"barrier for holes": {"bar": "missed, with an error in a change of 0.63 eV, where 0.5 was allowed and predicting no change gives 1.03", "least_change_taken_as_resolved": "0.65 eV"}}, "failed": {"barrier for electrons": "an error in a change of 1.63 eV, against a bar of 0.50 and 1.60 for predicting no change"}}, "known_limit": "Against 12 measured cases on GaN and SiC, ten of this method's conduction edges were within about 0.8 eV, as often high as low. MgO's was about 3 eV too low, and that of an oxide of Al and Ti 1.5 eV too high. So a change in the barrier for electrons between insulators was no better than predicting none.", "caveats": ["By our own rule, a cell is partly crystallised if its cations' strongest Bragg peak is over half a perfect crystal's. Glassy ones have 0.15 to 0.4 of it, and some lie between.", "The hybrid's gaps of these glasses can miss those of real films by about 2 eV either way. Silica's is 9.9 eV against a measured 8.9 (Afanas'ev and Stesmans, 2000), and MgO's barriers on GaN are 2.3 eV for holes and 0.1 for electrons, against a measured 1.2 and 2.8 (Supardan and colleagues, 2019)."], "quench_ps": 13.8, "partly_crystallised": false, "strongest_bragg_peak_of_the_cations": 0.277, "barriers_ev": {"electrons": 0.204, "holes": 0.948}, "r2scan_gap_at_one_k_point_ev": 2.257, "largest_force_left_ev_angstrom": 1.178, "structure_from_learned_potential": {"lattice_angstrom": [[9.567, 5.524, 0.0], [-9.567, 5.524, 0.0], [0.0, 0.0, 47.196]], "sites_fractional": [["Ga", 0.0051, 0.5072, 0.593], ["Ga", 0.1701, 0.8404, 0.5965], ["Ga", 0.0058, 0.0039, 0.5929], ["Ga", 0.1699, 0.336, 0.5951], ["Ga", 0.3389, 0.6738, 0.5948], ["Ga", 0.3406, 0.1734, 0.5945], ["Ga", 0.5059, 0.508, 0.5943], ["Ga", 0.6723, 0.8409, 0.5931], ["Ga", 0.5025, 0.0052, 0.5944], ["Ga", 0.6729, 0.341, 0.5965], ["Ga", 0.8393, 0.6739, 0.5939], ["Ga", 0.8396, 0.1719, 0.5959], ["N", 0.1735, 0.6749, 0.5817], ["N", 0.3352, 0.0047, 0.581], ["N", 0.1726, 0.1719, 0.5808], ["N", 0.3353, 0.5039, 0.5816], ["N", 0.5044, 0.8398, 0.5807], ["N", 0.5077, 0.3419, 0.5811], ["N", 0.6718, 0.6727, 0.5809], ["N", 0.8389, 0.0066, 0.5809], ["N", 0.674, 0.1737, 0.5822], ["N", 0.8362, 0.5051, 0.5805], ["N", 0.004, 0.8377, 0.5802], ["N", 0.0049, 0.3384, 0.5816], ["Ga", 0.168, 0.6686, 0.5399], ["Ga", 0.333, 0.0003, 0.5398], ["Ga", 0.168, 0.1675, 0.5395], ["Ga", 0.3333, 0.5003, 0.5399], ["Ga", 0.5003, 0.8343, 0.5394], ["Ga", 0.5015, 0.3344, 0.5398], ["Ga", 0.6675, 0.6671, 0.5394], ["Ga", 0.8341, 0.0012, 0.5394], ["Ga", 0.668, 0.1681, 0.5403], ["Ga", 0.8328, 0.5001, 0.5395], ["Ga", 0.0008, 0.8335, 0.5393], ["Ga", 0.0005, 0.3335, 0.5398], ["N", 0.0, 0.5, 0.5259], ["N", 0.1667, 0.8333, 0.5259], ["N", 0.0, 0.0, 0.5259], ["N", 0.1667, 0.3333, 0.5259], ["N", 0.3333, 0.6667, 0.5259], ["N", 0.3333, 0.1667, 0.5259], ["N", 0.5, 0.5, 0.5259], ["N", 0.6667, 0.8333, 0.5259], ["N", 0.5, 0.0, 0.5259], ["N", 0.6667, 0.3333, 0.5259], ["N", 0.8333, 0.6667, 0.5259], ["N", 0.8333, 0.1667, 0.5259], ["Ga", 0.0, 0.5, 0.4844], ["Ga", 0.1667, 0.8333, 0.4844], ["Ga", 0.0, 0.0, 0.4844], ["Ga", 0.1667, 0.3333, 0.4844], ["Ga", 0.3333, 0.6667, 0.4844], ["Ga", 0.3333, 0.1667, 0.4844], ["Ga", 0.5, 0.5, 0.4844], ["Ga", 0.6667, 0.8333, 0.4844], ["Ga", 0.5, 0.0, 0.4844], ["Ga", 0.6667, 0.3333, 0.4844], ["Ga", 0.8333, 0.6667, 0.4844], ["Ga", 0.8333, 0.1667, 0.4844], ["N", 0.1667, 0.6667, 0.4709], ["N", 0.3333, 1.0, 0.4709], ["N", 0.1667, 0.1667, 0.4709], ["N", 0.3333, 0.5, 0.4709], ["N", 0.5, 0.8333, 0.4709], ["N", 0.5, 0.3333, 0.4709], ["N", 0.6667, 0.6667, 0.4709], ["N", 0.8333, 1.0, 0.4709], ["N", 0.6667, 0.1667, 0.4709], ["N", 0.8333, 0.5, 0.4709], ["N", 0.0, 0.8333, 0.4709], ["N", 1.0, 0.3333, 0.4709], ["Ga", 0.1667, 0.6667, 0.4294], ["Ga", 0.3333, 1.0, 0.4294], ["Ga", 0.1667, 0.1667, 0.4294], ["Ga", 0.3333, 0.5, 0.4294], ["Ga", 0.5, 0.8333, 0.4294], ["Ga", 0.5, 0.3333, 0.4294], ["Ga", 0.6667, 0.6667, 0.4294], ["Ga", 0.8333, 1.0, 0.4294], ["Ga", 0.6667, 0.1667, 0.4294], ["Ga", 0.8333, 0.5, 0.4294], ["Ga", 0.0, 0.8333, 0.4294], ["Ga", 1.0, 0.3333, 0.4294], ["N", 0.0, 0.5, 0.4158], ["N", 0.1667, 0.8333, 0.4158], ["N", 0.0, 0.0, 0.4158], ["N", 0.1667, 0.3333, 0.4158], ["N", 0.3333, 0.6667, 0.4158], ["N", 0.3333, 0.1667, 0.4158], ["N", 0.5, 0.5, 0.4158], ["N", 0.6667, 0.8333, 0.4158], ["N", 0.5, 0.0, 0.4158], ["N", 0.6667, 0.3333, 0.4158], ["N", 0.8333, 0.6667, 0.4158], ["N", 0.8333, 0.1667, 0.4158], ["Ga", 0.0, 0.5, 0.3744], ["Ga", 0.1667, 0.8333, 0.3744], ["Ga", 0.0, 0.0, 0.3744], ["Ga", 0.1667, 0.3333, 0.3744], ["Ga", 0.3333, 0.6667, 0.3744], ["Ga", 0.3333, 0.1667, 0.3744], ["Ga", 0.5, 0.5, 0.3744], ["Ga", 0.6667, 0.8333, 0.3744], ["Ga", 0.5, 0.0, 0.3744], ["Ga", 0.6667, 0.3333, 0.3744], ["Ga", 0.8333, 0.6667, 0.3744], ["Ga", 0.8333, 0.1667, 0.3744], ["N", 0.1667, 0.6667, 0.3608], ["N", 0.3333, 1.0, 0.3608], ["N", 0.1667, 0.1667, 0.3608], ["N", 0.3333, 0.5, 0.3608], ["N", 0.5, 0.8333, 0.3608], ["N", 0.5, 0.3333, 0.3608], ["N", 0.6667, 0.6667, 0.3608], ["N", 0.8333, 1.0, 0.3608], ["N", 0.6667, 0.1667, 0.3608], ["N", 0.8333, 0.5, 0.3608], ["N", 0.0, 0.8333, 0.3608], ["N", 1.0, 0.3333, 0.3608], ["H", 0.3333, 1.0, 0.3392], ["H", 0.1667, 0.1667, 0.3392], ["H", 0.3333, 0.5, 0.3392], ["H", 0.5, 0.8333, 0.3392], ["H", 0.6667, 0.6667, 0.3392], ["H", 0.6667, 0.1667, 0.3392], ["H", 0.8333, 0.5, 0.3392], ["H", 0.0, 0.8333, 0.3392], ["H", 1.0, 0.3333, 0.3392], ["Ga", 0.9952, 0.4964, 0.9983], ["Ga", 0.1624, 0.8301, 0.004], ["Ga", 0.9945, 0.9988, 0.9989], ["Ga", 0.169, 0.3357, 0.9999], ["Ga", 0.3281, 0.6614, 0.0001], ["Ga", 0.3286, 0.1632, 0.0003], ["Ga", 0.4975, 0.499, 0.0006], ["Ga", 0.6656, 0.8297, 0.9984], ["Ga", 0.4915, 0.9919, 0.0025], ["Ga", 0.661, 0.3264, 0.9993], ["Ga", 0.8313, 0.6624, 0.0003], ["Ga", 0.8228, 0.1573, 0.9968], ["N", 0.1613, 0.6594, 0.0145], ["N", 0.3292, 0.9984, 0.0152], ["N", 0.1611, 0.1653, 0.0137], ["N", 0.3324, 0.4994, 0.0145], ["N", 0.498, 0.8268, 0.0132], ["N", 0.4968, 0.3318, 0.013], ["N", 0.6655, 0.6644, 0.0134], ["N", 0.828, 0.9972, 0.0129], ["N", 0.6619, 0.16, 0.0136], ["N", 0.8282, 0.494, 0.0131], ["N", 0.9947, 0.8325, 0.0135], ["N", 0.9939, 0.3267, 0.0106], ["Ga", 0.1659, 0.6646, 0.0554], ["Ga", 0.3333, 0.0007, 0.056], ["Ga", 0.1657, 0.1664, 0.0547], ["Ga", 0.3333, 0.4999, 0.0554], ["Ga", 0.5004, 0.832, 0.0548], ["Ga", 0.5, 0.3333, 0.0546], ["Ga", 0.6667, 0.6668, 0.0547], ["Ga", 0.8326, 0.0001, 0.0542], ["Ga", 0.6672, 0.1662, 0.0548], ["Ga", 0.8329, 0.4991, 0.0546], ["Ga", 0.9986, 0.8338, 0.0551], ["Ga", 0.9987, 0.3319, 0.0536], ["N", 0.0, 0.5, 0.0686], ["N", 0.1667, 0.8333, 0.0686], ["N", 0.0, 0.0, 0.0686], ["N", 0.1667, 0.3333, 0.0686], ["N", 0.3333, 0.6667, 0.0686], ["N", 0.3333, 0.1667, 0.0686], ["N", 0.5, 0.5, 0.0686], ["N", 0.6667, 0.8333, 0.0686], ["N", 0.5, 0.0, 0.0686], ["N", 0.6667, 0.3333, 0.0686], ["N", 0.8333, 0.6667, 0.0686], ["N", 0.8333, 0.1667, 0.0686], ["Ga", 0.0, 0.5, 0.1101], ["Ga", 0.1667, 0.8333, 0.1101], ["Ga", 0.0, 0.0, 0.1101], ["Ga", 0.1667, 0.3333, 0.1101], ["Ga", 0.3333, 0.6667, 0.1101], ["Ga", 0.3333, 0.1667, 0.1101], ["Ga", 0.5, 0.5, 0.1101], ["Ga", 0.6667, 0.8333, 0.1101], ["Ga", 0.5, 0.0, 0.1101], ["Ga", 0.6667, 0.3333, 0.1101], ["Ga", 0.8333, 0.6667, 0.1101], ["Ga", 0.8333, 0.1667, 0.1101], ["N", 0.1667, 0.6667, 0.1236], ["N", 0.3333, 1.0, 0.1236], ["N", 0.1667, 0.1667, 0.1236], ["N", 0.3333, 0.5, 0.1236], ["N", 0.5, 0.8333, 0.1236], ["N", 0.5, 0.3333, 0.1236], ["N", 0.6667, 0.6667, 0.1236], ["N", 0.8333, 1.0, 0.1236], ["N", 0.6667, 0.1667, 0.1236], ["N", 0.8333, 0.5, 0.1236], ["N", 0.0, 0.8333, 0.1236], ["N", 1.0, 0.3333, 0.1236], ["Ga", 0.1667, 0.6667, 0.1651], ["Ga", 0.3333, 1.0, 0.1651], ["Ga", 0.1667, 0.1667, 0.1651], ["Ga", 0.3333, 0.5, 0.1651], ["Ga", 0.5, 0.8333, 0.1651], ["Ga", 0.5, 0.3333, 0.1651], ["Ga", 0.6667, 0.6667, 0.1651], ["Ga", 0.8333, 1.0, 0.1651], ["Ga", 0.6667, 0.1667, 0.1651], ["Ga", 0.8333, 0.5, 0.1651], ["Ga", 0.0, 0.8333, 0.1651], ["Ga", 1.0, 0.3333, 0.1651], ["N", 0.0, 0.5, 0.1787], ["N", 0.1667, 0.8333, 0.1787], ["N", 0.0, 0.0, 0.1787], ["N", 0.1667, 0.3333, 0.1787], ["N", 0.3333, 0.6667, 0.1787], ["N", 0.3333, 0.1667, 0.1787], ["N", 0.5, 0.5, 0.1787], ["N", 0.6667, 0.8333, 0.1787], ["N", 0.5, 0.0, 0.1787], ["N", 0.6667, 0.3333, 0.1787], ["N", 0.8333, 0.6667, 0.1787], ["N", 0.8333, 0.1667, 0.1787], ["Ga", 0.0, 0.5, 0.2201], ["Ga", 0.1667, 0.8333, 0.2201], ["Ga", 0.0, 0.0, 0.2201], ["Ga", 0.1667, 0.3333, 0.2201], ["Ga", 0.3333, 0.6667, 0.2201], ["Ga", 0.3333, 0.1667, 0.2201], ["Ga", 0.5, 0.5, 0.2201], ["Ga", 0.6667, 0.8333, 0.2201], ["Ga", 0.5, 0.0, 0.2201], ["Ga", 0.6667, 0.3333, 0.2201], ["Ga", 0.8333, 0.6667, 0.2201], ["Ga", 0.8333, 0.1667, 0.2201], ["N", 0.1667, 0.6667, 0.2337], ["N", 0.3333, 1.0, 0.2337], ["N", 0.1667, 0.1667, 0.2337], ["N", 0.3333, 0.5, 0.2337], ["N", 0.5, 0.8333, 0.2337], ["N", 0.5, 0.3333, 0.2337], ["N", 0.6667, 0.6667, 0.2337], ["N", 0.8333, 1.0, 0.2337], ["N", 0.6667, 0.1667, 0.2337], ["N", 0.8333, 0.5, 0.2337], ["N", 0.0, 0.8333, 0.2337], ["N", 1.0, 0.3333, 0.2337], ["H", 0.3333, 1.0, 0.2553], ["H", 0.1667, 0.1667, 0.2553], ["H", 0.3333, 0.5, 0.2553], ["H", 0.5, 0.8333, 0.2553], ["H", 0.6667, 0.6667, 0.2553], ["H", 0.6667, 0.1667, 0.2553], ["H", 0.8333, 0.5, 0.2553], ["H", 0.0, 0.8333, 0.2553], ["H", 1.0, 0.3333, 0.2553], ["O", 0.2136, 0.094, 0.9056], ["O", 0.8924, 0.459, 0.896], ["O", 0.8799, 0.1678, 0.6349], ["O", 0.1195, 0.0957, 0.7315], ["Zr", 0.5959, 0.1209, 0.938], ["O", 0.7346, 0.5167, 0.7305], ["O", 0.045, 0.9042, 0.8096], ["O", 0.4105, 0.7555, 0.7941], ["Nb", 0.6981, 0.6791, 0.9343], ["Zr", 0.5202, 0.1736, 0.6573], ["Zr", 0.1672, 0.1788, 0.9398], ["O", 0.1945, 0.1971, 0.6797], ["O", 0.2821, 0.1788, 0.793], ["Nb", 0.2663, 0.6669, 0.7617], ["Nb", 0.9219, 0.5534, 0.7215], ["O", 0.7777, 0.8111, 0.8364], ["N", 0.5699, 0.8918, 0.8514], ["N", 0.2416, 0.0737, 0.854], ["Zr", 0.0154, 0.8553, 0.6607], ["O", 0.4147, 0.0483, 0.6967], ["O", 0.5808, 0.6385, 0.738], ["O", 0.6943, 0.8245, 0.9593], ["O", 0.6233, 0.9644, 0.9138], ["O", 0.7658, 0.1102, 0.9575], ["Nb", 0.4438, 0.6425, 0.7183], ["O", 0.2982, 0.1505, 0.9627], ["O", 0.4485, 0.9576, 0.9635], ["O", 0.3231, 0.8629, 0.8631], ["O", 0.2855, 0.365, 0.9099], ["O", 0.636, 0.279, 0.9618], ["O", 0.8337, 0.021, 0.8842], ["O", 0.9529, 0.7335, 0.7422], ["Nb", 0.4049, 0.1281, 0.775], ["O", 0.6531, 0.6793, 0.6845], ["O", 0.3772, 0.5305, 0.6841], ["N", 0.8982, 0.6686, 0.6885], ["O", 0.2977, 0.5275, 0.7461], ["N", 0.743, 0.5349, 0.8482], ["N", 0.9781, 0.2173, 0.6954], ["Nb", 0.2797, 0.121, 0.7056], ["O", 0.8564, 0.681, 0.6337], ["O", 0.3757, 0.6899, 0.6337], ["Nb", 0.2888, 0.7994, 0.9422], ["Nb", 0.8337, 0.2582, 0.7006], ["N", 0.4048, 0.7912, 0.7363], ["O", 0.3852, 0.9586, 0.9126], ["O", 0.506, 0.5344, 0.9608], ["Zr", 0.1985, 0.9157, 0.8839], ["O", 0.0105, 0.785, 0.8655], ["O", 0.5698, 0.0979, 0.7568], ["O", 0.1491, 0.8519, 0.6345], ["Zr", 0.7973, 0.9951, 0.845], ["O", 0.5755, 0.3211, 0.7958], ["O", 0.6987, 0.0304, 0.8012], ["Nb", 0.3655, 0.5326, 0.9355], ["O", 0.5005, 0.3445, 0.8762], ["O", 0.7398, 0.0702, 0.7268], ["O", 0.4421, 0.0383, 0.8107], ["O", 0.16, 0.8074, 0.9655], ["Nb", 0.0079, 0.1495, 0.6575], ["O", 0.9938, 0.5203, 0.6318], ["Nb", 0.7387, 0.4112, 0.8146], ["Zr", 0.3578, 0.3601, 0.6581], ["O", 0.7238, 0.2981, 0.8464], ["O", 0.6682, 0.8334, 0.6326], ["O", 0.4961, 0.0273, 0.6323], ["O", 0.4462, 0.2842, 0.6851], ["O", 0.8794, 0.6191, 0.8015], ["O", 0.533, 0.6245, 0.9126], ["O", 0.1244, 0.7451, 0.9147], ["Nb", 0.3127, 0.2576, 0.8765], ["O", 0.9861, 0.1755, 0.922], ["O", 0.6636, 0.1427, 0.6821], ["O", 0.1705, 0.3095, 0.6351], ["O", 0.5001, 0.5311, 0.6341], ["N", 0.905, 0.4427, 0.6865], ["O", 0.3766, 0.2134, 0.6329], ["Nb", 0.5081, 0.9184, 0.8147], ["O", 0.8428, 0.3399, 0.7375], ["O", 0.1038, 0.6132, 0.7365], ["O", 0.8272, 0.652, 0.9606], ["O", 0.9869, 0.0258, 0.9601], ["Nb", 0.4653, 0.8634, 0.8867], ["O", 0.8303, 0.3243, 0.7926], ["Zr", 0.0625, 0.7895, 0.7778], ["O", 0.3936, 0.1994, 0.7402], ["Nb", 0.7632, 0.6912, 0.7155], ["O", 0.2215, 0.3678, 0.9611], ["O", 0.353, 0.6971, 0.907], ["O", 0.6267, 0.2249, 0.9015], ["Nb", 0.9428, 0.0621, 0.7247], ["O", 0.2442, 0.3008, 0.8449], ["Nb", 0.155, 0.1099, 0.8236], ["Zr", 0.5313, 0.9817, 0.7152], ["O", 0.1576, 0.9435, 0.6924], ["O", 0.9317, 0.9785, 0.6825], ["Nb", 0.7728, 0.1721, 0.768], ["O", 0.8242, 0.8728, 0.7326], ["N", 0.3186, 0.6549, 0.9593], ["O", 0.8332, 0.8377, 0.9162], ["O", 0.9844, 0.11, 0.8272], ["Nb", 0.8767, 0.7168, 0.8368], ["Nb", 0.7134, 0.3937, 0.8815], ["Nb", 0.8283, 0.0121, 0.927], ["O", 0.5186, 0.8147, 0.6889], ["Nb", 0.8518, 0.5166, 0.6525], ["O", 0.9285, 0.1503, 0.7612], ["Nb", 0.5249, 0.7104, 0.6549], ["Zr", 0.9351, 0.5884, 0.93], ["N", 0.6856, 0.3598, 0.6379], ["O", 0.2613, 0.9468, 0.7662], ["O", 0.9777, 0.4981, 0.9595], ["O", 0.1455, 0.6779, 0.7902], ["O", 0.7337, 0.5441, 0.9125], ["O", 0.0112, 0.006, 0.6325]]}, "structure_after_r2scan": {"lattice_angstrom": [[9.567, 5.524, 0.0], [-9.567, 5.524, 0.0], [0.0, 0.0, 47.196]], "sites_fractional": [["Ga", 0.0056, 0.5058, 0.5932], ["Ga", 0.1707, 0.8396, 0.5961], ["Ga", 0.0057, 0.0028, 0.5932], ["Ga", 0.1696, 0.3342, 0.5953], ["Ga", 0.3387, 0.6723, 0.5952], ["Ga", 0.3412, 0.1721, 0.5947], ["Ga", 0.5052, 0.5065, 0.5944], ["Ga", 0.6715, 0.8392, 0.5935], ["Ga", 0.5031, 0.0046, 0.5949], ["Ga", 0.6732, 0.3395, 0.5973], ["Ga", 0.8395, 0.672, 0.5944], ["Ga", 0.8398, 0.1704, 0.5963], ["N", 0.1736, 0.6738, 0.5817], ["N", 0.3365, 0.0043, 0.581], ["N", 0.1729, 0.1705, 0.581], ["N", 0.3349, 0.5025, 0.5816], ["N", 0.5042, 0.8387, 0.5809], ["N", 0.5083, 0.341, 0.5813], ["N", 0.6719, 0.6716, 0.5812], ["N", 0.8383, 0.0049, 0.5811], ["N", 0.6744, 0.1728, 0.5824], ["N", 0.8365, 0.5037, 0.5808], ["N", 0.0037, 0.8365, 0.5803], ["N", 0.0049, 0.3368, 0.5817], ["Ga", 0.1681, 0.6685, 0.54], ["Ga", 0.3333, 0.0003, 0.5399], ["Ga", 0.168, 0.1674, 0.5396], ["Ga", 0.3331, 0.5001, 0.54], ["Ga", 0.5002, 0.8343, 0.5397], ["Ga", 0.5017, 0.3345, 0.54], ["Ga", 0.6675, 0.6671, 0.5396], ["Ga", 0.834, 0.001, 0.5396], ["Ga", 0.668, 0.1681, 0.5405], ["Ga", 0.8326, 0.4998, 0.5397], ["Ga", 0.0007, 0.8335, 0.5394], ["Ga", 0.0006, 0.3334, 0.5399], ["N", 0.0, 0.5, 0.5259], ["N", 0.1667, 0.8333, 0.5259], ["N", 0.0, 0.0, 0.5259], ["N", 0.1667, 0.3333, 0.5259], ["N", 0.3333, 0.6667, 0.5259], ["N", 0.3333, 0.1667, 0.5259], ["N", 0.5, 0.5, 0.5259], ["N", 0.6667, 0.8333, 0.5259], ["N", 0.5, 0.0, 0.5259], ["N", 0.6667, 0.3333, 0.5259], ["N", 0.8333, 0.6667, 0.5259], ["N", 0.8333, 0.1667, 0.5259], ["Ga", 0.0, 0.5, 0.4844], ["Ga", 0.1667, 0.8333, 0.4844], ["Ga", 0.0, 0.0, 0.4844], ["Ga", 0.1667, 0.3333, 0.4844], ["Ga", 0.3333, 0.6667, 0.4844], ["Ga", 0.3333, 0.1667, 0.4844], ["Ga", 0.5, 0.5, 0.4844], ["Ga", 0.6667, 0.8333, 0.4844], ["Ga", 0.5, 0.0, 0.4844], ["Ga", 0.6667, 0.3333, 0.4844], ["Ga", 0.8333, 0.6667, 0.4844], ["Ga", 0.8333, 0.1667, 0.4844], ["N", 0.1667, 0.6667, 0.4709], ["N", 0.3333, 1.0, 0.4709], ["N", 0.1667, 0.1667, 0.4709], ["N", 0.3333, 0.5, 0.4709], ["N", 0.5, 0.8333, 0.4709], ["N", 0.5, 0.3333, 0.4709], ["N", 0.6667, 0.6667, 0.4709], ["N", 0.8333, 1.0, 0.4709], ["N", 0.6667, 0.1667, 0.4709], ["N", 0.8333, 0.5, 0.4709], ["N", 0.0, 0.8333, 0.4709], ["N", 1.0, 0.3333, 0.4709], ["Ga", 0.1667, 0.6667, 0.4294], ["Ga", 0.3333, 1.0, 0.4294], ["Ga", 0.1667, 0.1667, 0.4294], ["Ga", 0.3333, 0.5, 0.4294], ["Ga", 0.5, 0.8333, 0.4294], ["Ga", 0.5, 0.3333, 0.4294], ["Ga", 0.6667, 0.6667, 0.4294], ["Ga", 0.8333, 1.0, 0.4294], ["Ga", 0.6667, 0.1667, 0.4294], ["Ga", 0.8333, 0.5, 0.4294], ["Ga", 0.0, 0.8333, 0.4294], ["Ga", 1.0, 0.3333, 0.4294], ["N", 0.0, 0.5, 0.4158], ["N", 0.1667, 0.8333, 0.4158], ["N", 0.0, 0.0, 0.4158], ["N", 0.1667, 0.3333, 0.4158], ["N", 0.3333, 0.6667, 0.4158], ["N", 0.3333, 0.1667, 0.4158], ["N", 0.5, 0.5, 0.4158], ["N", 0.6667, 0.8333, 0.4158], ["N", 0.5, 0.0, 0.4158], ["N", 0.6667, 0.3333, 0.4158], ["N", 0.8333, 0.6667, 0.4158], ["N", 0.8333, 0.1667, 0.4158], ["Ga", 0.0, 0.5, 0.3744], ["Ga", 0.1667, 0.8333, 0.3744], ["Ga", 0.0, 0.0, 0.3744], ["Ga", 0.1667, 0.3333, 0.3744], ["Ga", 0.3333, 0.6667, 0.3744], ["Ga", 0.3333, 0.1667, 0.3744], ["Ga", 0.5, 0.5, 0.3744], ["Ga", 0.6667, 0.8333, 0.3744], ["Ga", 0.5, 0.0, 0.3744], ["Ga", 0.6667, 0.3333, 0.3744], ["Ga", 0.8333, 0.6667, 0.3744], ["Ga", 0.8333, 0.1667, 0.3744], ["N", 0.1667, 0.6667, 0.3608], ["N", 0.3333, 1.0, 0.3608], ["N", 0.1667, 0.1667, 0.3608], ["N", 0.3333, 0.5, 0.3608], ["N", 0.5, 0.8333, 0.3608], ["N", 0.5, 0.3333, 0.3608], ["N", 0.6667, 0.6667, 0.3608], ["N", 0.8333, 1.0, 0.3608], ["N", 0.6667, 0.1667, 0.3608], ["N", 0.8333, 0.5, 0.3608], ["N", 0.0, 0.8333, 0.3608], ["N", 1.0, 0.3333, 0.3608], ["H", 0.3333, 1.0, 0.3392], ["H", 0.1667, 0.1667, 0.3392], ["H", 0.3333, 0.5, 0.3392], ["H", 0.5, 0.8333, 0.3392], ["H", 0.6667, 0.6667, 0.3392], ["H", 0.6667, 0.1667, 0.3392], ["H", 0.8333, 0.5, 0.3392], ["H", 0.0, 0.8333, 0.3392], ["H", 1.0, 0.3333, 0.3392], ["Ga", 0.994, 0.4952, 0.9985], ["Ga", 0.1616, 0.8292, 0.004], ["Ga", 0.9941, 0.9978, 0.9985], ["Ga", 0.1668, 0.3334, 0.9994], ["Ga", 0.3269, 0.66, 0.0003], ["Ga", 0.3289, 0.1631, 0.0], ["Ga", 0.4966, 0.4982, 0.0], ["Ga", 0.6654, 0.8284, 0.9977], ["Ga", 0.4895, 0.9897, 0.0016], ["Ga", 0.661, 0.3251, 0.999], ["Ga", 0.8299, 0.6604, 0.9998], ["Ga", 0.8218, 0.1553, 0.9957], ["N", 0.1605, 0.6588, 0.0146], ["N", 0.329, 0.9977, 0.015], ["N", 0.161, 0.1645, 0.0135], ["N", 0.3311, 0.4973, 0.0142], ["N", 0.4978, 0.8262, 0.0129], ["N", 0.4973, 0.3317, 0.0128], ["N", 0.6647, 0.6633, 0.0131], ["N", 0.8273, 0.9962, 0.0123], ["N", 0.6611, 0.1575, 0.013], ["N", 0.8274, 0.4929, 0.0132], ["N", 0.9933, 0.8309, 0.0133], ["N", 0.9925, 0.325, 0.0105], ["Ga", 0.1659, 0.6646, 0.0555], ["Ga", 0.3335, 0.0007, 0.0558], ["Ga", 0.1656, 0.1664, 0.0546], ["Ga", 0.3332, 0.4996, 0.0552], ["Ga", 0.5005, 0.8322, 0.0547], ["Ga", 0.5, 0.3334, 0.0545], ["Ga", 0.6665, 0.6667, 0.0546], ["Ga", 0.8324, 0.0, 0.054], ["Ga", 0.667, 0.1658, 0.0545], ["Ga", 0.8327, 0.499, 0.0546], ["Ga", 0.9981, 0.8335, 0.055], ["Ga", 0.9985, 0.3315, 0.0536], ["N", 0.0, 0.5, 0.0686], ["N", 0.1667, 0.8333, 0.0686], ["N", 0.0, 0.0, 0.0686], ["N", 0.1667, 0.3333, 0.0686], ["N", 0.3333, 0.6667, 0.0686], ["N", 0.3333, 0.1667, 0.0686], ["N", 0.5, 0.5, 0.0686], ["N", 0.6667, 0.8333, 0.0686], ["N", 0.5, 0.0, 0.0686], ["N", 0.6667, 0.3333, 0.0686], ["N", 0.8333, 0.6667, 0.0686], ["N", 0.8333, 0.1667, 0.0686], ["Ga", 0.0, 0.5, 0.1101], ["Ga", 0.1667, 0.8333, 0.1101], ["Ga", 0.0, 0.0, 0.1101], ["Ga", 0.1667, 0.3333, 0.1101], ["Ga", 0.3333, 0.6667, 0.1101], ["Ga", 0.3333, 0.1667, 0.1101], ["Ga", 0.5, 0.5, 0.1101], ["Ga", 0.6667, 0.8333, 0.1101], ["Ga", 0.5, 0.0, 0.1101], ["Ga", 0.6667, 0.3333, 0.1101], ["Ga", 0.8333, 0.6667, 0.1101], ["Ga", 0.8333, 0.1667, 0.1101], ["N", 0.1667, 0.6667, 0.1236], ["N", 0.3333, 1.0, 0.1236], ["N", 0.1667, 0.1667, 0.1236], ["N", 0.3333, 0.5, 0.1236], ["N", 0.5, 0.8333, 0.1236], ["N", 0.5, 0.3333, 0.1236], ["N", 0.6667, 0.6667, 0.1236], ["N", 0.8333, 1.0, 0.1236], ["N", 0.6667, 0.1667, 0.1236], ["N", 0.8333, 0.5, 0.1236], ["N", 0.0, 0.8333, 0.1236], ["N", 1.0, 0.3333, 0.1236], ["Ga", 0.1667, 0.6667, 0.1651], ["Ga", 0.3333, 1.0, 0.1651], ["Ga", 0.1667, 0.1667, 0.1651], ["Ga", 0.3333, 0.5, 0.1651], ["Ga", 0.5, 0.8333, 0.1651], ["Ga", 0.5, 0.3333, 0.1651], ["Ga", 0.6667, 0.6667, 0.1651], ["Ga", 0.8333, 1.0, 0.1651], ["Ga", 0.6667, 0.1667, 0.1651], ["Ga", 0.8333, 0.5, 0.1651], ["Ga", 0.0, 0.8333, 0.1651], ["Ga", 1.0, 0.3333, 0.1651], ["N", 0.0, 0.5, 0.1787], ["N", 0.1667, 0.8333, 0.1787], ["N", 0.0, 0.0, 0.1787], ["N", 0.1667, 0.3333, 0.1787], ["N", 0.3333, 0.6667, 0.1787], ["N", 0.3333, 0.1667, 0.1787], ["N", 0.5, 0.5, 0.1787], ["N", 0.6667, 0.8333, 0.1787], ["N", 0.5, 0.0, 0.1787], ["N", 0.6667, 0.3333, 0.1787], ["N", 0.8333, 0.6667, 0.1787], ["N", 0.8333, 0.1667, 0.1787], ["Ga", 0.0, 0.5, 0.2201], ["Ga", 0.1667, 0.8333, 0.2201], ["Ga", 0.0, 0.0, 0.2201], ["Ga", 0.1667, 0.3333, 0.2201], ["Ga", 0.3333, 0.6667, 0.2201], ["Ga", 0.3333, 0.1667, 0.2201], ["Ga", 0.5, 0.5, 0.2201], ["Ga", 0.6667, 0.8333, 0.2201], ["Ga", 0.5, 0.0, 0.2201], ["Ga", 0.6667, 0.3333, 0.2201], ["Ga", 0.8333, 0.6667, 0.2201], ["Ga", 0.8333, 0.1667, 0.2201], ["N", 0.1667, 0.6667, 0.2337], ["N", 0.3333, 1.0, 0.2337], ["N", 0.1667, 0.1667, 0.2337], ["N", 0.3333, 0.5, 0.2337], ["N", 0.5, 0.8333, 0.2337], ["N", 0.5, 0.3333, 0.2337], ["N", 0.6667, 0.6667, 0.2337], ["N", 0.8333, 1.0, 0.2337], ["N", 0.6667, 0.1667, 0.2337], ["N", 0.8333, 0.5, 0.2337], ["N", 0.0, 0.8333, 0.2337], ["N", 1.0, 0.3333, 0.2337], ["H", 0.3333, 1.0, 0.2553], ["H", 0.1667, 0.1667, 0.2553], ["H", 0.3333, 0.5, 0.2553], ["H", 0.5, 0.8333, 0.2553], ["H", 0.6667, 0.6667, 0.2553], ["H", 0.6667, 0.1667, 0.2553], ["H", 0.8333, 0.5, 0.2553], ["H", 0.0, 0.8333, 0.2553], ["H", 1.0, 0.3333, 0.2553], ["O", 0.212, 0.0821, 0.9054], ["O", 0.8753, 0.437, 0.8977], ["O", 0.8786, 0.1651, 0.6352], ["O", 0.1132, 0.0878, 0.7313], ["Zr", 0.5942, 0.1178, 0.9377], ["O", 0.7356, 0.5109, 0.7295], ["O", 0.0419, 0.8882, 0.809], ["O", 0.4154, 0.7122, 0.7989], ["Nb", 0.6914, 0.6727, 0.9336], ["Zr", 0.5214, 0.1706, 0.6586], ["Zr", 0.1664, 0.1712, 0.9392], ["O", 0.1913, 0.1952, 0.6803], ["O", 0.2797, 0.1672, 0.7941], ["Nb", 0.2771, 0.6626, 0.7675], ["Nb", 0.9208, 0.552, 0.7251], ["O", 0.774, 0.7937, 0.8352], ["N", 0.5453, 0.8557, 0.8525], ["N", 0.2391, 0.0595, 0.8534], ["Zr", 0.0178, 0.8531, 0.6601], ["O", 0.4117, 0.0412, 0.6984], ["O", 0.5701, 0.6239, 0.7344], ["O", 0.6897, 0.8186, 0.9587], ["O", 0.6087, 0.9479, 0.9143], ["O", 0.7672, 0.1083, 0.9558], ["Nb", 0.4247, 0.6252, 0.7192], ["O", 0.3033, 0.154, 0.9622], ["O", 0.4441, 0.9551, 0.9624], ["O", 0.3126, 0.8392, 0.8595], ["O", 0.2862, 0.3537, 0.9095], ["O", 0.6383, 0.277, 0.9616], ["O", 0.8068, 0.0071, 0.8823], ["O", 0.9504, 0.7318, 0.742], ["Nb", 0.4037, 0.1211, 0.7739], ["O", 0.6572, 0.6703, 0.6809], ["O", 0.3726, 0.5217, 0.6842], ["N", 0.9031, 0.6672, 0.6888], ["O", 0.2851, 0.5162, 0.7473], ["N", 0.7473, 0.522, 0.847], ["N", 0.9702, 0.2085, 0.6965], ["Nb", 0.2764, 0.1169, 0.7064], ["O", 0.8596, 0.6762, 0.634], ["O", 0.3739, 0.6847, 0.634], ["Nb", 0.2802, 0.7913, 0.9421], ["Nb", 0.8345, 0.2638, 0.7028], ["N", 0.398, 0.7821, 0.7404], ["O", 0.3714, 0.9359, 0.91], ["O", 0.4997, 0.5291, 0.9601], ["Zr", 0.192, 0.9037, 0.8831], ["O", 0.007, 0.772, 0.8649], ["O", 0.5647, 0.0913, 0.7568], ["O", 0.1528, 0.8516, 0.6341], ["Zr", 0.7728, 0.9696, 0.8418], ["O", 0.576, 0.309, 0.7965], ["O", 0.6895, 0.0062, 0.8024], ["Nb", 0.3569, 0.5258, 0.9349], ["O", 0.4969, 0.341, 0.8736], ["O", 0.7356, 0.0621, 0.729], ["O", 0.4412, 0.0126, 0.8073], ["O", 0.1594, 0.8102, 0.9654], ["Nb", 0.0039, 0.1456, 0.6584], ["O", 0.998, 0.5168, 0.6319], ["Nb", 0.7409, 0.3938, 0.8142], ["Zr", 0.3539, 0.3531, 0.6579], ["O", 0.7167, 0.2797, 0.8472], ["O", 0.6637, 0.8303, 0.633], ["O", 0.5003, 0.0279, 0.6329], ["O", 0.4419, 0.2771, 0.6851], ["O", 0.8943, 0.6016, 0.8017], ["O", 0.5267, 0.6247, 0.9122], ["O", 0.1146, 0.7326, 0.9148], ["Nb", 0.3077, 0.2457, 0.8759], ["O", 0.9851, 0.1615, 0.9188], ["O", 0.6608, 0.1433, 0.6852], ["O", 0.1687, 0.3049, 0.635], ["O", 0.4963, 0.5256, 0.634], ["N", 0.9114, 0.4459, 0.6878], ["O", 0.3773, 0.2086, 0.6331], ["Nb", 0.4146, 0.8506, 0.8219], ["O", 0.8515, 0.3499, 0.7383], ["O", 0.087, 0.6124, 0.7527], ["O", 0.8176, 0.6416, 0.9603], ["O", 0.9907, 0.0218, 0.9599], ["Nb", 0.4576, 0.8383, 0.8879], ["O", 0.8236, 0.2989, 0.7931], ["Zr", 0.0694, 0.7774, 0.7772], ["O", 0.3957, 0.2031, 0.7403], ["Nb", 0.7646, 0.6857, 0.7123], ["O", 0.2119, 0.3616, 0.9601], ["O", 0.3305, 0.6695, 0.907], ["O", 0.6034, 0.2126, 0.9017], ["Nb", 0.9347, 0.0529, 0.7248], ["O", 0.2326, 0.2833, 0.8449], ["Nb", 0.146, 0.0935, 0.8233], ["Zr", 0.5275, 0.9731, 0.7165], ["O", 0.1585, 0.9424, 0.6919], ["O", 0.931, 0.9737, 0.6822], ["Nb", 0.7547, 0.1321, 0.7723], ["O", 0.8134, 0.861, 0.7303], ["N", 0.3172, 0.6525, 0.9596], ["O", 0.8294, 0.8334, 0.9155], ["O", 0.9728, 0.0834, 0.8289], ["Nb", 0.8786, 0.7051, 0.8353], ["Nb", 0.7023, 0.3796, 0.8799], ["Nb", 0.8219, 0.0044, 0.9243], ["O", 0.5087, 0.7997, 0.6911], ["Nb", 0.8574, 0.5125, 0.6532], ["O", 0.9199, 0.128, 0.763], ["Nb", 0.523, 0.7041, 0.6555], ["Zr", 0.9236, 0.5755, 0.9295], ["N", 0.6884, 0.3563, 0.6387], ["O", 0.2555, 0.949, 0.7633], ["O", 0.9784, 0.4982, 0.9598], ["O", 0.2105, 0.7393, 0.7992], ["O", 0.7269, 0.5416, 0.9114], ["O", 0.0092, 0.003, 0.6326]]}, "definitions": "The barrier for holes is the channel's valence edge less the insulator's, and that for electrons is the insulator's conduction edge less the channel's. By our own rule, the glass's valence edge passes over one filled level for every 20 anions, which in oxides usually puts it 0.2 to 0.7 eV under the highest, and with nitrogen can put it further. Its conduction edge passes over up to as many empty levels that are spread over fewer than ten atoms.", "run_times": ["r²SCAN and HSE06 on the channel's crystal (4 atoms): 11 s on 16 vCPUs (Intel Xeon).", "melt, quench and vibrations of the glass with PET-MAD, 6 runs (97 atoms): 1,250 to 1,860 s each on 4 vCPUs (AMD EPYC, Intel Xeon).", "r²SCAN relaxation of the glass in the DFT code, 6 runs (97 atoms): 239 to 805 s each on 16 vCPUs (AMD EPYC, Intel Xeon).", "levels of the glass in the DFT code, once with HSE06 and twice with dielectric-dependent PBE0, 6 runs (97 atoms): 203 to 1,897 s each on 16 vCPUs (AMD EPYC, Intel Xeon).", "melt and quench of the insulator on the channel with PET-MAD, 10 runs (283 atoms): 736 to 1,772 s each on 16 vCPUs (AMD EPYC, Intel Xeon).", "r²SCAN relaxation of the stack in the DFT code, 10 runs (373 atoms): 384 to 785 s each on 16 vCPUs (AMD EPYC, Intel Xeon)."]}